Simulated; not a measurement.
{"material": "amorphous Al₀.₇Sc₀.₃O₁.₂₉N₀.₁₄ on GaN", "family": "amorphous insulators on GaN and silicon carbide", "design": {"channel": "GaN", "host": "Al", "guest": "Sc", "share": 0.3, "nitrogen": 0.1}, "what": "one periodic stack of amorphous Al₀.₇Sc₀.₃O₁.₂₉N₀.₁₄ and GaN(0001), with two interfaces", "formula": "Al35Ga120Sc15H18N128O72", "method": "Quenched from the melt with the learned potential PET-MAD, and partly relaxed in r²SCAN with the channel's inner planes held. The barriers use this stack's line-up, HSE06 edges for the channel, and dielectric-dependent PBE0 edges for the vibrating glass. The channel is two mirrored halves, whose backs are capped with hydrogen and face each other across a gap.", "check_against_measurements": {"summary": "Barriers for holes were compared with 18 photoemission values from three groups, mostly of simple oxides on GaN. A change of insulator within one group's values was 0.63 eV off, against 1.03 eV for predicting no change, but among the metal oxides alone it was hardly better than predicting no change. Barriers for electrons failed the same check (1.6 eV off, no better than no change), and oxynitrides, the interface's own dipole and the other properties are unchecked.", "properties": {"barrier for holes": {"bar": "missed, with an error in a change of 0.63 eV, where 0.5 was allowed and predicting no change gives 1.03", "least_change_taken_as_resolved": "0.65 eV"}}, "failed": {"barrier for electrons": "an error in a change of 1.63 eV, against a bar of 0.50 and 1.60 for predicting no change"}}, "known_limit": "Against 12 measured cases on GaN and SiC, ten of this method's conduction edges were within about 0.8 eV, as often high as low. MgO's was about 3 eV too low, and that of an oxide of Al and Ti 1.5 eV too high. So a change in the barrier for electrons between insulators was no better than predicting none.", "caveats": ["By our own rule, a cell is partly crystallised if its cations' strongest Bragg peak is over half a perfect crystal's. Glassy ones have 0.15 to 0.4 of it, and some lie between.", "The hybrid's gaps of these glasses can miss those of real films by about 2 eV either way. Silica's is 9.9 eV against a measured 8.9 (Afanas'ev and Stesmans, 2000), and MgO's barriers on GaN are 2.3 eV for holes and 0.1 for electrons, against a measured 1.2 and 2.8 (Supardan and colleagues, 2019)."], "against_photoemission": "This very pair wasn't compared. In the check's Al₂O₃ on GaN, the insulator's conduction edge over the channel's valence edge is 0.13 eV above the median of 3 series of measurements (whose values span 0.8 eV), and the barrier for holes is within 0.1 eV of the median of 2 series of measurements (whose values span 0.8 eV). Nitrogen moves the valence edge, and this design may miss by another amount.", "quench_ps": 13.8, "partly_crystallised": false, "strongest_bragg_peak_of_the_cations": 0.212, "barriers_ev": {"electrons": 2.289, "holes": 0.527}, "r2scan_gap_at_one_k_point_ev": 1.223, "largest_force_left_ev_angstrom": 0.099, "structure_from_learned_potential": {"lattice_angstrom": [[9.567, 5.524, 0.0], [-9.567, 5.524, 0.0], [0.0, 0.0, 46.155]], "sites_fractional": [["Ga", 0.0072, 0.5033, 0.6079], ["Ga", 0.1739, 0.8403, 0.6037], ["Ga", 0.0019, 0.0009, 0.6089], ["Ga", 0.1876, 0.3389, 0.6072], ["Ga", 0.3363, 0.673, 0.6087], ["Ga", 0.33, 0.1597, 0.6129], ["Ga", 0.4827, 0.4847, 0.6067], ["Ga", 0.6666, 0.8281, 0.6084], ["Ga", 0.5072, 0.0041, 0.606], ["Ga", 0.6757, 0.3317, 0.6071], ["Ga", 0.83, 0.6615, 0.6062], ["Ga", 0.8388, 0.1648, 0.6091], ["N", 0.168, 0.6704, 0.5933], ["N", 0.3403, 0.0021, 0.5928], ["N", 0.1692, 0.1644, 0.5944], ["N", 0.335, 0.5105, 0.5913], ["N", 0.5061, 0.8365, 0.5941], ["N", 0.502, 0.3256, 0.5961], ["N", 0.659, 0.6572, 0.5948], ["N", 0.8335, 0.9955, 0.5944], ["N", 0.6753, 0.1674, 0.593], ["N", 0.8394, 0.5002, 0.5933], ["N", 0.0003, 0.832, 0.5952], ["N", 0.0104, 0.3344, 0.5969], ["Ga", 0.1672, 0.6665, 0.5511], ["Ga", 0.335, 0.0015, 0.5509], ["Ga", 0.1674, 0.1661, 0.5521], ["Ga", 0.3333, 0.5016, 0.5503], ["Ga", 0.5006, 0.8333, 0.5518], ["Ga", 0.4998, 0.3312, 0.5525], ["Ga", 0.6647, 0.6655, 0.5517], ["Ga", 0.8331, 0.9994, 0.552], ["Ga", 0.668, 0.1667, 0.5512], ["Ga", 0.8342, 0.4997, 0.5512], ["Ga", 0.9998, 0.8337, 0.5514], ["Ga", 0.0015, 0.3332, 0.5525], ["N", 0.0, 0.5, 0.5378], ["N", 0.1667, 0.8333, 0.5378], ["N", 0.0, 0.0, 0.5378], ["N", 0.1667, 0.3333, 0.5378], ["N", 0.3333, 0.6667, 0.5378], ["N", 0.3333, 0.1667, 0.5378], ["N", 0.5, 0.5, 0.5378], ["N", 0.6667, 0.8333, 0.5378], ["N", 0.5, 0.0, 0.5378], ["N", 0.6667, 0.3333, 0.5378], ["N", 0.8333, 0.6667, 0.5378], ["N", 0.8333, 0.1667, 0.5378], ["Ga", 0.0, 0.5, 0.4954], ["Ga", 0.1667, 0.8333, 0.4954], ["Ga", 0.0, 0.0, 0.4954], ["Ga", 0.1667, 0.3333, 0.4954], ["Ga", 0.3333, 0.6667, 0.4954], ["Ga", 0.3333, 0.1667, 0.4954], ["Ga", 0.5, 0.5, 0.4954], ["Ga", 0.6667, 0.8333, 0.4954], ["Ga", 0.5, 0.0, 0.4954], ["Ga", 0.6667, 0.3333, 0.4954], ["Ga", 0.8333, 0.6667, 0.4954], ["Ga", 0.8333, 0.1667, 0.4954], ["N", 0.1667, 0.6667, 0.4815], ["N", 0.3333, 1.0, 0.4815], ["N", 0.1667, 0.1667, 0.4815], ["N", 0.3333, 0.5, 0.4815], ["N", 0.5, 0.8333, 0.4815], ["N", 0.5, 0.3333, 0.4815], ["N", 0.6667, 0.6667, 0.4815], ["N", 0.8333, 1.0, 0.4815], ["N", 0.6667, 0.1667, 0.4815], ["N", 0.8333, 0.5, 0.4815], ["N", 0.0, 0.8333, 0.4815], ["N", 1.0, 0.3333, 0.4815], ["Ga", 0.1667, 0.6667, 0.4391], ["Ga", 0.3333, 1.0, 0.4391], ["Ga", 0.1667, 0.1667, 0.4391], ["Ga", 0.3333, 0.5, 0.4391], ["Ga", 0.5, 0.8333, 0.4391], ["Ga", 0.5, 0.3333, 0.4391], ["Ga", 0.6667, 0.6667, 0.4391], ["Ga", 0.8333, 1.0, 0.4391], ["Ga", 0.6667, 0.1667, 0.4391], ["Ga", 0.8333, 0.5, 0.4391], ["Ga", 0.0, 0.8333, 0.4391], ["Ga", 1.0, 0.3333, 0.4391], ["N", 0.0, 0.5, 0.4252], ["N", 0.1667, 0.8333, 0.4252], ["N", 0.0, 0.0, 0.4252], ["N", 0.1667, 0.3333, 0.4252], ["N", 0.3333, 0.6667, 0.4252], ["N", 0.3333, 0.1667, 0.4252], ["N", 0.5, 0.5, 0.4252], ["N", 0.6667, 0.8333, 0.4252], ["N", 0.5, 0.0, 0.4252], ["N", 0.6667, 0.3333, 0.4252], ["N", 0.8333, 0.6667, 0.4252], ["N", 0.8333, 0.1667, 0.4252], ["Ga", 0.0, 0.5, 0.3828], ["Ga", 0.1667, 0.8333, 0.3828], ["Ga", 0.0, 0.0, 0.3828], ["Ga", 0.1667, 0.3333, 0.3828], ["Ga", 0.3333, 0.6667, 0.3828], ["Ga", 0.3333, 0.1667, 0.3828], ["Ga", 0.5, 0.5, 0.3828], ["Ga", 0.6667, 0.8333, 0.3828], ["Ga", 0.5, 0.0, 0.3828], ["Ga", 0.6667, 0.3333, 0.3828], ["Ga", 0.8333, 0.6667, 0.3828], ["Ga", 0.8333, 0.1667, 0.3828], ["N", 0.1667, 0.6667, 0.3689], ["N", 0.3333, 1.0, 0.3689], ["N", 0.1667, 0.1667, 0.3689], ["N", 0.3333, 0.5, 0.3689], ["N", 0.5, 0.8333, 0.3689], ["N", 0.5, 0.3333, 0.3689], ["N", 0.6667, 0.6667, 0.3689], ["N", 0.8333, 1.0, 0.3689], ["N", 0.6667, 0.1667, 0.3689], ["N", 0.8333, 0.5, 0.3689], ["N", 0.0, 0.8333, 0.3689], ["N", 1.0, 0.3333, 0.3689], ["H", 0.3333, 1.0, 0.3468], ["H", 0.1667, 0.1667, 0.3468], ["H", 0.3333, 0.5, 0.3468], ["H", 0.5, 0.8333, 0.3468], ["H", 0.6667, 0.6667, 0.3468], ["H", 0.6667, 0.1667, 0.3468], ["H", 0.8333, 0.5, 0.3468], ["H", 0.0, 0.8333, 0.3468], ["H", 1.0, 0.3333, 0.3468], ["Ga", 0.9924, 0.4912, 0.9981], ["Ga", 0.1608, 0.8308, 0.0003], ["Ga", 0.9931, 0.9949, 0.0013], ["Ga", 0.1625, 0.3304, 0.9964], ["Ga", 0.3329, 0.6634, 0.0018], ["Ga", 0.331, 0.1668, 0.0018], ["Ga", 0.499, 0.5035, 0.9982], ["Ga", 0.662, 0.8331, 0.0026], ["Ga", 0.4918, 0.9928, 0.9999], ["Ga", 0.6647, 0.3283, 0.0001], ["Ga", 0.829, 0.6666, 0.9994], ["Ga", 0.8292, 0.1619, 0.0027], ["N", 0.1607, 0.6606, 0.0125], ["N", 0.327, 0.9972, 0.0146], ["N", 0.1613, 0.1649, 0.0127], ["N", 0.3289, 0.4931, 0.013], ["N", 0.4957, 0.8324, 0.0156], ["N", 0.5014, 0.3372, 0.0132], ["N", 0.6643, 0.6661, 0.0143], ["N", 0.8305, 0.9971, 0.0157], ["N", 0.6601, 0.1608, 0.0145], ["N", 0.83, 0.4986, 0.0125], ["N", 0.9951, 0.8297, 0.0144], ["N", 0.9992, 0.33, 0.0138], ["Ga", 0.1655, 0.6656, 0.0557], ["Ga", 0.3327, 0.9995, 0.0565], ["Ga", 0.1659, 0.1673, 0.0558], ["Ga", 0.3328, 0.4981, 0.0557], ["Ga", 0.4996, 0.8339, 0.0571], ["Ga", 0.501, 0.3349, 0.0559], ["Ga", 0.6664, 0.6661, 0.0563], ["Ga", 0.8332, 0.9996, 0.0573], ["Ga", 0.6653, 0.1656, 0.0566], ["Ga", 0.8334, 0.5, 0.0556], ["Ga", 0.9994, 0.8327, 0.0564], ["Ga", 0.0013, 0.3336, 0.0559], ["N", 0.0, 0.5, 0.0701], ["N", 0.1667, 0.8333, 0.0701], ["N", 0.0, 0.0, 0.0701], ["N", 0.1667, 0.3333, 0.0701], ["N", 0.3333, 0.6667, 0.0701], ["N", 0.3333, 0.1667, 0.0701], ["N", 0.5, 0.5, 0.0701], ["N", 0.6667, 0.8333, 0.0701], ["N", 0.5, 0.0, 0.0701], ["N", 0.6667, 0.3333, 0.0701], ["N", 0.8333, 0.6667, 0.0701], ["N", 0.8333, 0.1667, 0.0701], ["Ga", 0.0, 0.5, 0.1125], ["Ga", 0.1667, 0.8333, 0.1125], ["Ga", 0.0, 0.0, 0.1125], ["Ga", 0.1667, 0.3333, 0.1125], ["Ga", 0.3333, 0.6667, 0.1125], ["Ga", 0.3333, 0.1667, 0.1125], ["Ga", 0.5, 0.5, 0.1125], ["Ga", 0.6667, 0.8333, 0.1125], ["Ga", 0.5, 0.0, 0.1125], ["Ga", 0.6667, 0.3333, 0.1125], ["Ga", 0.8333, 0.6667, 0.1125], ["Ga", 0.8333, 0.1667, 0.1125], ["N", 0.1667, 0.6667, 0.1264], ["N", 0.3333, 1.0, 0.1264], ["N", 0.1667, 0.1667, 0.1264], ["N", 0.3333, 0.5, 0.1264], ["N", 0.5, 0.8333, 0.1264], ["N", 0.5, 0.3333, 0.1264], ["N", 0.6667, 0.6667, 0.1264], ["N", 0.8333, 1.0, 0.1264], ["N", 0.6667, 0.1667, 0.1264], ["N", 0.8333, 0.5, 0.1264], ["N", 0.0, 0.8333, 0.1264], ["N", 1.0, 0.3333, 0.1264], ["Ga", 0.1667, 0.6667, 0.1688], ["Ga", 0.3333, 1.0, 0.1688], ["Ga", 0.1667, 0.1667, 0.1688], ["Ga", 0.3333, 0.5, 0.1688], ["Ga", 0.5, 0.8333, 0.1688], ["Ga", 0.5, 0.3333, 0.1688], ["Ga", 0.6667, 0.6667, 0.1688], ["Ga", 0.8333, 1.0, 0.1688], ["Ga", 0.6667, 0.1667, 0.1688], ["Ga", 0.8333, 0.5, 0.1688], ["Ga", 0.0, 0.8333, 0.1688], ["Ga", 1.0, 0.3333, 0.1688], ["N", 0.0, 0.5, 0.1827], ["N", 0.1667, 0.8333, 0.1827], ["N", 0.0, 0.0, 0.1827], ["N", 0.1667, 0.3333, 0.1827], ["N", 0.3333, 0.6667, 0.1827], ["N", 0.3333, 0.1667, 0.1827], ["N", 0.5, 0.5, 0.1827], ["N", 0.6667, 0.8333, 0.1827], ["N", 0.5, 0.0, 0.1827], ["N", 0.6667, 0.3333, 0.1827], ["N", 0.8333, 0.6667, 0.1827], ["N", 0.8333, 0.1667, 0.1827], ["Ga", 0.0, 0.5, 0.2251], ["Ga", 0.1667, 0.8333, 0.2251], ["Ga", 0.0, 0.0, 0.2251], ["Ga", 0.1667, 0.3333, 0.2251], ["Ga", 0.3333, 0.6667, 0.2251], ["Ga", 0.3333, 0.1667, 0.2251], ["Ga", 0.5, 0.5, 0.2251], ["Ga", 0.6667, 0.8333, 0.2251], ["Ga", 0.5, 0.0, 0.2251], ["Ga", 0.6667, 0.3333, 0.2251], ["Ga", 0.8333, 0.6667, 0.2251], ["Ga", 0.8333, 0.1667, 0.2251], ["N", 0.1667, 0.6667, 0.239], ["N", 0.3333, 1.0, 0.239], ["N", 0.1667, 0.1667, 0.239], ["N", 0.3333, 0.5, 0.239], ["N", 0.5, 0.8333, 0.239], ["N", 0.5, 0.3333, 0.239], ["N", 0.6667, 0.6667, 0.239], ["N", 0.8333, 1.0, 0.239], ["N", 0.6667, 0.1667, 0.239], ["N", 0.8333, 0.5, 0.239], ["N", 0.0, 0.8333, 0.239], ["N", 1.0, 0.3333, 0.239], ["H", 0.3333, 1.0, 0.2611], ["H", 0.1667, 0.1667, 0.2611], ["H", 0.3333, 0.5, 0.2611], ["H", 0.5, 0.8333, 0.2611], ["H", 0.6667, 0.6667, 0.2611], ["H", 0.6667, 0.1667, 0.2611], ["H", 0.8333, 0.5, 0.2611], ["H", 0.0, 0.8333, 0.2611], ["H", 1.0, 0.3333, 0.2611], ["N", 0.3533, 0.4933, 0.7376], ["Sc", 0.2854, 0.7835, 0.9379], ["N", 0.2853, 0.0773, 0.6496], ["Al", 0.1922, 0.7834, 0.8374], ["O", 0.3665, 0.8405, 0.8524], ["O", 0.2186, 0.4473, 0.6817], ["O", 0.6758, 0.0327, 0.6936], ["O", 0.3354, 0.6734, 0.7823], ["Al", 0.8265, 0.6286, 0.8871], ["O", 0.2969, 0.5106, 0.8534], ["O", 0.1257, 0.6113, 0.8545], ["O", 0.0117, 0.9225, 0.7759], ["Al", 0.4874, 0.1541, 0.9482], ["O", 0.2725, 0.874, 0.9006], ["Al", 0.1991, 0.4852, 0.7196], ["Sc", 0.7887, 0.8336, 0.7761], ["O", 0.2396, 0.8637, 0.7463], ["Sc", 0.9885, 0.1568, 0.74], ["O", 0.08, 0.8451, 0.6965], ["O", 0.681, 0.1569, 0.9119], ["O", 0.6777, 0.3439, 0.8136], ["O", 0.9565, 0.6862, 0.745], ["O", 0.7994, 0.7777, 0.6962], ["O", 0.1334, 0.818, 0.9604], ["O", 0.3449, 0.3252, 0.8988], ["Al", 0.9589, 0.4562, 0.8515], ["O", 0.5098, 0.3519, 0.7349], ["Al", 0.6632, 0.0121, 0.7814], ["O", 0.6921, 0.9976, 0.8666], ["O", 0.0356, 0.3579, 0.7339], ["O", 0.6425, 0.7177, 0.9164], ["Al", 0.9224, 0.8342, 0.8387], ["O", 0.3571, 0.1902, 0.9623], ["O", 0.6597, 0.286, 0.96], ["O", 0.3378, 0.3764, 0.6365], ["O", 0.1857, 0.196, 0.7553], ["N", 0.7829, 0.995, 0.7515], ["Al", 0.3395, 0.8362, 0.7743], ["Al", 0.2113, 0.8074, 0.7103], ["O", 0.2847, 0.248, 0.6972], ["Al", 0.4399, 0.599, 0.7717], ["O", 0.6604, 0.8556, 0.9628], ["O", 0.6632, 0.8721, 0.8026], ["Al", 0.8167, 0.3345, 0.7942], ["Sc", 0.834, 0.9897, 0.6745], ["Sc", 0.5105, 0.3266, 0.8853], ["O", 0.7397, 0.3342, 0.6453], ["Al", 0.5172, 0.7253, 0.9414], ["O", 0.4223, 0.524, 0.8059], ["Al", 0.9982, 0.839, 0.9429], ["Sc", 0.9405, 0.4912, 0.7322], ["O", 0.8029, 0.1683, 0.7975], ["Al", 0.6897, 0.6703, 0.668], ["O", 0.3499, 0.1557, 0.8079], ["Al", 0.5064, 0.1694, 0.8199], ["O", 0.0151, 0.5331, 0.6489], ["O", 0.4574, 0.8002, 0.9127], ["Sc", 0.1335, 0.0458, 0.68], ["Al", 0.0861, 0.8146, 0.7692], ["O", 0.163, 0.3303, 0.955], ["O", 0.5259, 0.5549, 0.959], ["Al", 0.1209, 0.8789, 0.8924], ["O", 0.9768, 0.4306, 0.814], ["Al", 0.9087, 0.7144, 0.7095], ["Sc", 0.168, 0.1194, 0.7964], ["Al", 0.6731, 0.5999, 0.9371], ["O", 0.9563, 0.9662, 0.9612], ["Al", 0.8165, 0.1502, 0.8916], ["O", 0.7959, 0.6218, 0.6459], ["O", 0.1124, 0.9964, 0.9169], ["Al", 0.0852, 0.4194, 0.9356], ["Al", 0.6094, 0.3881, 0.7039], ["O", 0.9641, 0.0041, 0.8278], ["Al", 0.7213, 0.5113, 0.8293], ["O", 0.5344, 0.0295, 0.8069], ["O", 0.5695, 0.2196, 0.6865], ["O", 0.9601, 0.4333, 0.9594], ["O", 0.4507, 0.9876, 0.9605], ["Sc", 0.4832, 0.8387, 0.6714], ["Al", 0.8467, 0.5017, 0.6613], ["O", 0.6624, 0.8041, 0.6497], ["O", 0.8413, 0.5228, 0.8589], ["Al", 0.3358, 0.3109, 0.7344], ["O", 0.5344, 0.7694, 0.708], ["O", 0.1884, 0.5781, 0.917], ["Al", 0.6282, 0.9331, 0.7274], ["O", 0.3653, 0.6862, 0.9629], ["O", 0.815, 0.7744, 0.8708], ["N", 0.8115, 0.5125, 0.6994], ["O", 0.9885, 0.0833, 0.7017], ["O", 0.9852, 0.9963, 0.6484], ["Sc", 0.5555, 0.8894, 0.8354], ["Al", 0.1756, 0.578, 0.6693], ["Sc", 0.2093, 0.4905, 0.8141], ["O", 0.3668, 0.9188, 0.6913], ["O", 0.5086, 0.1651, 0.8588], ["O", 0.905, 0.2756, 0.8615], ["O", 0.1243, 0.2813, 0.8101], ["Al", 0.8174, 0.9909, 0.947], ["O", 0.4436, 0.1566, 0.9125], ["Al", 0.47, 0.5549, 0.8429], ["O", 0.8175, 0.1378, 0.9629], ["Sc", 0.9363, 0.1727, 0.8273], ["Sc", 0.4859, 0.0246, 0.8896], ["O", 0.5706, 0.4748, 0.85], ["Sc", 0.3086, 0.6634, 0.8803], ["Al", 0.6881, 0.1674, 0.6665], ["O", 0.8143, 0.6871, 0.8153], ["O", 0.6868, 0.5005, 0.9086], ["O", 0.8213, 0.1423, 0.6489], ["O", 0.0848, 0.8492, 0.8545], ["Al", 0.8013, 0.2675, 0.9417], ["O", 0.9723, 0.7334, 0.9094], ["N", 0.1892, 0.8034, 0.7993], ["Al", 0.3487, 0.3993, 0.6746], ["O", 0.9407, 0.2892, 0.9164], ["O", 0.6117, 0.6756, 0.7553], ["Al", 0.6978, 0.8364, 0.8855], ["O", 0.5314, 0.0326, 0.6469], ["Sc", 0.2385, 0.2029, 0.9294], ["Al", 0.5283, 0.6112, 0.7199], ["O", 0.8298, 0.6853, 0.9586], ["N", 0.5407, 0.5167, 0.6857], ["O", 0.8193, 0.9963, 0.909], ["N", 0.1535, 0.6205, 0.7073], ["O", 0.8086, 0.3756, 0.7595], ["O", 0.5469, 0.7241, 0.8599], ["N", 0.328, 0.6929, 0.648], ["Al", 0.4186, 0.0713, 0.6706], ["O", 0.5151, 0.93, 0.7558]]}, "structure_after_r2scan": {"lattice_angstrom": [[9.567, 5.524, 0.0], [-9.567, 5.524, 0.0], [0.0, 0.0, 46.155]], "sites_fractional": [["Ga", 0.0093, 0.509, 0.6078], ["Ga", 0.1819, 0.8593, 0.6106], ["Ga", 0.9987, 0.001, 0.6089], ["Ga", 0.186, 0.3386, 0.607], ["Ga", 0.3334, 0.6734, 0.6087], ["Ga", 0.327, 0.1577, 0.6116], ["Ga", 0.4824, 0.4844, 0.6067], ["Ga", 0.6655, 0.8285, 0.6084], ["Ga", 0.5071, 0.005, 0.605], ["Ga", 0.6754, 0.3324, 0.6068], ["Ga", 0.8319, 0.6642, 0.6064], ["Ga", 0.8382, 0.1667, 0.6094], ["N", 0.1689, 0.6803, 0.5947], ["N", 0.3438, 0.0054, 0.5917], ["N", 0.1665, 0.164, 0.5941], ["N", 0.3348, 0.5101, 0.5915], ["N", 0.5051, 0.836, 0.5941], ["N", 0.5016, 0.3262, 0.5959], ["N", 0.6593, 0.658, 0.595], ["N", 0.8316, 0.9971, 0.5945], ["N", 0.6762, 0.169, 0.5928], ["N", 0.8391, 0.5016, 0.5934], ["N", 0.0021, 0.8349, 0.5959], ["N", 0.0101, 0.337, 0.597], ["Ga", 0.1674, 0.6698, 0.5525], ["Ga", 0.3339, 0.0002, 0.5509], ["Ga", 0.1669, 0.1658, 0.552], ["Ga", 0.3333, 0.5019, 0.5505], ["Ga", 0.5004, 0.8331, 0.5519], ["Ga", 0.4995, 0.3308, 0.5525], ["Ga", 0.6649, 0.6655, 0.5519], ["Ga", 0.833, 0.9997, 0.5522], ["Ga", 0.668, 0.1667, 0.5512], ["Ga", 0.8344, 0.5002, 0.5513], ["Ga", 0.0018, 0.8341, 0.5525], ["Ga", 0.0015, 0.3337, 0.5527], ["N", 0.0, 0.5, 0.5378], ["N", 0.1667, 0.8333, 0.5378], ["N", 0.0, 0.0, 0.5378], ["N", 0.1667, 0.3333, 0.5378], ["N", 0.3333, 0.6667, 0.5378], ["N", 0.3333, 0.1667, 0.5378], ["N", 0.5, 0.5, 0.5378], ["N", 0.6667, 0.8333, 0.5378], ["N", 0.5, 0.0, 0.5378], ["N", 0.6667, 0.3333, 0.5378], ["N", 0.8333, 0.6667, 0.5378], ["N", 0.8333, 0.1667, 0.5378], ["Ga", 0.0, 0.5, 0.4954], ["Ga", 0.1667, 0.8333, 0.4954], ["Ga", 0.0, 0.0, 0.4954], ["Ga", 0.1667, 0.3333, 0.4954], ["Ga", 0.3333, 0.6667, 0.4954], ["Ga", 0.3333, 0.1667, 0.4954], ["Ga", 0.5, 0.5, 0.4954], ["Ga", 0.6667, 0.8333, 0.4954], ["Ga", 0.5, 0.0, 0.4954], ["Ga", 0.6667, 0.3333, 0.4954], ["Ga", 0.8333, 0.6667, 0.4954], ["Ga", 0.8333, 0.1667, 0.4954], ["N", 0.1667, 0.6667, 0.4815], ["N", 0.3333, 1.0, 0.4815], ["N", 0.1667, 0.1667, 0.4815], ["N", 0.3333, 0.5, 0.4815], ["N", 0.5, 0.8333, 0.4815], ["N", 0.5, 0.3333, 0.4815], ["N", 0.6667, 0.6667, 0.4815], ["N", 0.8333, 1.0, 0.4815], ["N", 0.6667, 0.1667, 0.4815], ["N", 0.8333, 0.5, 0.4815], ["N", 0.0, 0.8333, 0.4815], ["N", 1.0, 0.3333, 0.4815], ["Ga", 0.1667, 0.6667, 0.4391], ["Ga", 0.3333, 1.0, 0.4391], ["Ga", 0.1667, 0.1667, 0.4391], ["Ga", 0.3333, 0.5, 0.4391], ["Ga", 0.5, 0.8333, 0.4391], ["Ga", 0.5, 0.3333, 0.4391], ["Ga", 0.6667, 0.6667, 0.4391], ["Ga", 0.8333, 1.0, 0.4391], ["Ga", 0.6667, 0.1667, 0.4391], ["Ga", 0.8333, 0.5, 0.4391], ["Ga", 0.0, 0.8333, 0.4391], ["Ga", 1.0, 0.3333, 0.4391], ["N", 0.0, 0.5, 0.4252], ["N", 0.1667, 0.8333, 0.4252], ["N", 0.0, 0.0, 0.4252], ["N", 0.1667, 0.3333, 0.4252], ["N", 0.3333, 0.6667, 0.4252], ["N", 0.3333, 0.1667, 0.4252], ["N", 0.5, 0.5, 0.4252], ["N", 0.6667, 0.8333, 0.4252], ["N", 0.5, 0.0, 0.4252], ["N", 0.6667, 0.3333, 0.4252], ["N", 0.8333, 0.6667, 0.4252], ["N", 0.8333, 0.1667, 0.4252], ["Ga", 0.0, 0.5, 0.3828], ["Ga", 0.1667, 0.8333, 0.3828], ["Ga", 0.0, 0.0, 0.3828], ["Ga", 0.1667, 0.3333, 0.3828], ["Ga", 0.3333, 0.6667, 0.3828], ["Ga", 0.3333, 0.1667, 0.3828], ["Ga", 0.5, 0.5, 0.3828], ["Ga", 0.6667, 0.8333, 0.3828], ["Ga", 0.5, 0.0, 0.3828], ["Ga", 0.6667, 0.3333, 0.3828], ["Ga", 0.8333, 0.6667, 0.3828], ["Ga", 0.8333, 0.1667, 0.3828], ["N", 0.1667, 0.6667, 0.3689], ["N", 0.3333, 1.0, 0.3689], ["N", 0.1667, 0.1667, 0.3689], ["N", 0.3333, 0.5, 0.3689], ["N", 0.5, 0.8333, 0.3689], ["N", 0.5, 0.3333, 0.3689], ["N", 0.6667, 0.6667, 0.3689], ["N", 0.8333, 1.0, 0.3689], ["N", 0.6667, 0.1667, 0.3689], ["N", 0.8333, 0.5, 0.3689], ["N", 0.0, 0.8333, 0.3689], ["N", 1.0, 0.3333, 0.3689], ["H", 0.3333, 1.0, 0.3468], ["H", 0.1667, 0.1667, 0.3468], ["H", 0.3333, 0.5, 0.3468], ["H", 0.5, 0.8333, 0.3468], ["H", 0.6667, 0.6667, 0.3468], ["H", 0.6667, 0.1667, 0.3468], ["H", 0.8333, 0.5, 0.3468], ["H", 0.0, 0.8333, 0.3468], ["H", 1.0, 0.3333, 0.3468], ["Ga", 0.9929, 0.4926, 0.998], ["Ga", 0.1612, 0.8324, 0.0], ["Ga", 0.9936, 0.9966, 0.0011], ["Ga", 0.1631, 0.3319, 0.9961], ["Ga", 0.3338, 0.6653, 0.0013], ["Ga", 0.3317, 0.1682, 0.0016], ["Ga", 0.4996, 0.5049, 0.998], ["Ga", 0.6625, 0.8346, 0.0023], ["Ga", 0.4922, 0.9944, 0.9996], ["Ga", 0.6649, 0.3298, 0.0001], ["Ga", 0.8294, 0.6686, 0.999], ["Ga", 0.8294, 0.1635, 0.0025], ["N", 0.1615, 0.6623, 0.0123], ["N", 0.3274, 0.9983, 0.0145], ["N", 0.1619, 0.1663, 0.0125], ["N", 0.3296, 0.4949, 0.0129], ["N", 0.4964, 0.834, 0.0154], ["N", 0.5019, 0.3386, 0.0133], ["N", 0.665, 0.668, 0.0142], ["N", 0.8309, 0.9986, 0.0155], ["N", 0.6606, 0.1622, 0.0145], ["N", 0.8306, 0.5004, 0.0123], ["N", 0.9955, 0.8314, 0.0142], ["N", 0.9995, 0.3313, 0.0137], ["Ga", 0.1656, 0.6658, 0.0555], ["Ga", 0.3327, 0.9995, 0.0563], ["Ga", 0.1658, 0.1675, 0.0556], ["Ga", 0.3327, 0.4984, 0.0555], ["Ga", 0.4997, 0.8341, 0.0569], ["Ga", 0.5011, 0.3352, 0.0558], ["Ga", 0.6665, 0.6664, 0.0561], ["Ga", 0.8332, 0.9998, 0.0571], ["Ga", 0.6652, 0.1657, 0.0564], ["Ga", 0.8333, 0.5003, 0.0555], ["Ga", 0.9993, 0.8328, 0.0563], ["Ga", 0.0013, 0.3337, 0.0558], ["N", 0.0, 0.5, 0.0701], ["N", 0.1667, 0.8333, 0.0701], ["N", 0.0, 0.0, 0.0701], ["N", 0.1667, 0.3333, 0.0701], ["N", 0.3333, 0.6667, 0.0701], ["N", 0.3333, 0.1667, 0.0701], ["N", 0.5, 0.5, 0.0701], ["N", 0.6667, 0.8333, 0.0701], ["N", 0.5, 0.0, 0.0701], ["N", 0.6667, 0.3333, 0.0701], ["N", 0.8333, 0.6667, 0.0701], ["N", 0.8333, 0.1667, 0.0701], ["Ga", 0.0, 0.5, 0.1125], ["Ga", 0.1667, 0.8333, 0.1125], ["Ga", 0.0, 0.0, 0.1125], ["Ga", 0.1667, 0.3333, 0.1125], ["Ga", 0.3333, 0.6667, 0.1125], ["Ga", 0.3333, 0.1667, 0.1125], ["Ga", 0.5, 0.5, 0.1125], ["Ga", 0.6667, 0.8333, 0.1125], ["Ga", 0.5, 0.0, 0.1125], ["Ga", 0.6667, 0.3333, 0.1125], ["Ga", 0.8333, 0.6667, 0.1125], ["Ga", 0.8333, 0.1667, 0.1125], ["N", 0.1667, 0.6667, 0.1264], ["N", 0.3333, 1.0, 0.1264], ["N", 0.1667, 0.1667, 0.1264], ["N", 0.3333, 0.5, 0.1264], ["N", 0.5, 0.8333, 0.1264], ["N", 0.5, 0.3333, 0.1264], ["N", 0.6667, 0.6667, 0.1264], ["N", 0.8333, 1.0, 0.1264], ["N", 0.6667, 0.1667, 0.1264], ["N", 0.8333, 0.5, 0.1264], ["N", 0.0, 0.8333, 0.1264], ["N", 1.0, 0.3333, 0.1264], ["Ga", 0.1667, 0.6667, 0.1688], ["Ga", 0.3333, 1.0, 0.1688], ["Ga", 0.1667, 0.1667, 0.1688], ["Ga", 0.3333, 0.5, 0.1688], ["Ga", 0.5, 0.8333, 0.1688], ["Ga", 0.5, 0.3333, 0.1688], ["Ga", 0.6667, 0.6667, 0.1688], ["Ga", 0.8333, 1.0, 0.1688], ["Ga", 0.6667, 0.1667, 0.1688], ["Ga", 0.8333, 0.5, 0.1688], ["Ga", 0.0, 0.8333, 0.1688], ["Ga", 1.0, 0.3333, 0.1688], ["N", 0.0, 0.5, 0.1827], ["N", 0.1667, 0.8333, 0.1827], ["N", 0.0, 0.0, 0.1827], ["N", 0.1667, 0.3333, 0.1827], ["N", 0.3333, 0.6667, 0.1827], ["N", 0.3333, 0.1667, 0.1827], ["N", 0.5, 0.5, 0.1827], ["N", 0.6667, 0.8333, 0.1827], ["N", 0.5, 0.0, 0.1827], ["N", 0.6667, 0.3333, 0.1827], ["N", 0.8333, 0.6667, 0.1827], ["N", 0.8333, 0.1667, 0.1827], ["Ga", 0.0, 0.5, 0.2251], ["Ga", 0.1667, 0.8333, 0.2251], ["Ga", 0.0, 0.0, 0.2251], ["Ga", 0.1667, 0.3333, 0.2251], ["Ga", 0.3333, 0.6667, 0.2251], ["Ga", 0.3333, 0.1667, 0.2251], ["Ga", 0.5, 0.5, 0.2251], ["Ga", 0.6667, 0.8333, 0.2251], ["Ga", 0.5, 0.0, 0.2251], ["Ga", 0.6667, 0.3333, 0.2251], ["Ga", 0.8333, 0.6667, 0.2251], ["Ga", 0.8333, 0.1667, 0.2251], ["N", 0.1667, 0.6667, 0.239], ["N", 0.3333, 1.0, 0.239], ["N", 0.1667, 0.1667, 0.239], ["N", 0.3333, 0.5, 0.239], ["N", 0.5, 0.8333, 0.239], ["N", 0.5, 0.3333, 0.239], ["N", 0.6667, 0.6667, 0.239], ["N", 0.8333, 1.0, 0.239], ["N", 0.6667, 0.1667, 0.239], ["N", 0.8333, 0.5, 0.239], ["N", 0.0, 0.8333, 0.239], ["N", 1.0, 0.3333, 0.239], ["H", 0.3333, 1.0, 0.2611], ["H", 0.1667, 0.1667, 0.2611], ["H", 0.3333, 0.5, 0.2611], ["H", 0.5, 0.8333, 0.2611], ["H", 0.6667, 0.6667, 0.2611], ["H", 0.6667, 0.1667, 0.2611], ["H", 0.8333, 0.5, 0.2611], ["H", 0.0, 0.8333, 0.2611], ["H", 1.0, 0.3333, 0.2611], ["N", 0.3463, 0.483, 0.7361], ["Sc", 0.284, 0.7861, 0.9373], ["N", 0.2597, 0.0343, 0.6451], ["Al", 0.1883, 0.7848, 0.8363], ["O", 0.3625, 0.8421, 0.8514], ["O", 0.2073, 0.4352, 0.6811], ["O", 0.6663, 0.0305, 0.6936], ["O", 0.3172, 0.658, 0.7793], ["Al", 0.8255, 0.6332, 0.8866], ["O", 0.2945, 0.5134, 0.8531], ["O", 0.1225, 0.6136, 0.854], ["O", 0.0028, 0.9212, 0.775], ["Al", 0.4886, 0.1568, 0.9478], ["O", 0.2709, 0.8757, 0.9001], ["Al", 0.1902, 0.4754, 0.7192], ["Sc", 0.7791, 0.8294, 0.7756], ["O", 0.2279, 0.8573, 0.7449], ["Sc", 0.9818, 0.1487, 0.7407], ["O", 0.0676, 0.8336, 0.6952], ["O", 0.6802, 0.1629, 0.912], ["O", 0.6785, 0.3482, 0.8136], ["O", 0.9467, 0.6812, 0.7447], ["O", 0.7901, 0.7707, 0.6964], ["O", 0.1334, 0.8212, 0.9602], ["O", 0.3466, 0.3312, 0.8987], ["Al", 0.9559, 0.4585, 0.8511], ["O", 0.5024, 0.3406, 0.7339], ["Al", 0.6599, 0.0137, 0.7813], ["O", 0.6847, 0.0003, 0.8673], ["O", 0.0268, 0.3484, 0.7333], ["O", 0.6396, 0.7199, 0.916], ["Al", 0.9202, 0.8377, 0.8383], ["O", 0.3581, 0.1917, 0.9624], ["O", 0.6602, 0.2887, 0.96], ["O", 0.3343, 0.3668, 0.6362], ["O", 0.1819, 0.1895, 0.7543], ["N", 0.7732, 0.9903, 0.7508], ["Al", 0.3242, 0.823, 0.7723], ["Al", 0.1998, 0.7979, 0.7093], ["O", 0.28, 0.236, 0.695], ["Al", 0.4287, 0.5889, 0.7705], ["O", 0.6613, 0.859, 0.9625], ["O", 0.6605, 0.8744, 0.8026], ["Al", 0.8142, 0.3331, 0.7942], ["Sc", 0.8258, 0.9889, 0.6749], ["Sc", 0.5112, 0.3311, 0.885], ["O", 0.7329, 0.3313, 0.6452], ["Al", 0.5171, 0.731, 0.9409], ["O", 0.4192, 0.5278, 0.8057], ["Al", 0.9988, 0.8422, 0.9424], ["Sc", 0.9325, 0.4841, 0.7319], ["O", 0.8077, 0.1696, 0.7963], ["Al", 0.684, 0.6674, 0.6676], ["O", 0.3508, 0.1614, 0.8079], ["Al", 0.5073, 0.1753, 0.82], ["O", 0.0099, 0.5303, 0.6489], ["O", 0.4569, 0.8059, 0.9124], ["Sc", 0.1198, 0.0345, 0.6798], ["Al", 0.0772, 0.8127, 0.7687], ["O", 0.1635, 0.3324, 0.955], ["O", 0.526, 0.5565, 0.959], ["Al", 0.12, 0.8815, 0.8917], ["O", 0.9746, 0.4314, 0.8137], ["Al", 0.8977, 0.7059, 0.7094], ["Sc", 0.1671, 0.1198, 0.7962], ["Al", 0.6721, 0.6034, 0.9369], ["O", 0.9571, 0.9696, 0.9608], ["Al", 0.8136, 0.1533, 0.8914], ["O", 0.7923, 0.6202, 0.6458], ["O", 0.1134, 0.999, 0.9165], ["Al", 0.0856, 0.4211, 0.9352], ["Al", 0.5988, 0.381, 0.7025], ["O", 0.9663, 0.0089, 0.8278], ["Al", 0.7197, 0.5152, 0.829], ["O", 0.5444, 0.0418, 0.8079], ["O", 0.551, 0.2111, 0.684], ["O", 0.9613, 0.4354, 0.9594], ["O", 0.4511, 0.9904, 0.9603], ["Sc", 0.4765, 0.8323, 0.6709], ["Al", 0.8413, 0.4982, 0.6611], ["O", 0.6587, 0.8034, 0.6497], ["O", 0.8396, 0.527, 0.8585], ["Al", 0.3299, 0.301, 0.7332], ["O", 0.5264, 0.7659, 0.7079], ["O", 0.1881, 0.5806, 0.9168], ["Al", 0.6166, 0.9294, 0.7276], ["O", 0.3655, 0.6899, 0.9625], ["O", 0.8129, 0.7785, 0.8705], ["N", 0.8014, 0.5045, 0.6991], ["O", 0.9828, 0.0745, 0.7021], ["O", 0.9778, 0.9982, 0.6484], ["Sc", 0.5531, 0.894, 0.8351], ["Al", 0.1691, 0.5696, 0.6691], ["Sc", 0.2052, 0.4913, 0.8136], ["O", 0.3553, 0.909, 0.6902], ["O", 0.5079, 0.1708, 0.8588], ["O", 0.9019, 0.2778, 0.861], ["O", 0.1241, 0.2832, 0.8089], ["Al", 0.8182, 0.9945, 0.9466], ["O", 0.4405, 0.1594, 0.9125], ["Al", 0.4675, 0.5584, 0.8426], ["O", 0.8186, 0.1411, 0.9627], ["Sc", 0.9381, 0.1762, 0.8269], ["Sc", 0.4857, 0.0288, 0.8892], ["O", 0.5688, 0.4785, 0.8496], ["Sc", 0.3058, 0.6665, 0.8796], ["Al", 0.6775, 0.1632, 0.666], ["O", 0.8109, 0.6906, 0.8149], ["O", 0.6869, 0.5056, 0.9082], ["O", 0.8134, 0.14, 0.649], ["O", 0.0822, 0.8512, 0.8539], ["Al", 0.8021, 0.2712, 0.9416], ["O", 0.9716, 0.7372, 0.9089], ["N", 0.1841, 0.803, 0.7982], ["Al", 0.3416, 0.3933, 0.6741], ["O", 0.9404, 0.2919, 0.916], ["O", 0.6016, 0.6696, 0.7547], ["Al", 0.694, 0.8392, 0.8852], ["O", 0.5243, 0.026, 0.6459], ["Sc", 0.2429, 0.2045, 0.9288], ["Al", 0.5214, 0.6074, 0.7191], ["O", 0.8298, 0.6897, 0.9583], ["N", 0.5337, 0.5123, 0.6849], ["O", 0.8171, 0.9992, 0.9087], ["N", 0.147, 0.6122, 0.707], ["O", 0.8021, 0.3695, 0.7592], ["O", 0.544, 0.7272, 0.8598], ["N", 0.3233, 0.6836, 0.6482], ["Al", 0.4041, 0.0569, 0.6687], ["O", 0.5049, 0.9243, 0.7567]]}, "definitions": "The barrier for holes is the channel's valence edge less the insulator's, and that for electrons is the insulator's conduction edge less the channel's. By our own rule, the glass's valence edge passes over one filled level for every 20 anions, which in oxides usually puts it 0.2 to 0.7 eV under the highest, and with nitrogen can put it further. Its conduction edge passes over up to as many empty levels that are spread over fewer than ten atoms.", "run_times": ["r²SCAN and HSE06 on the channel's crystal (4 atoms): 11 s on 16 vCPUs (Intel Xeon).", "melt, quench and vibrations of the glass with PET-MAD, 6 runs (119 atoms): 2,479 to 2,746 s each on 4 vCPUs (AMD EPYC).", "r²SCAN relaxation of the glass in the DFT code, 6 runs (119 atoms): 122 to 340 s each on 16 vCPUs (AMD EPYC, Intel Xeon).", "levels of the glass in the DFT code, once with HSE06 and twice with dielectric-dependent PBE0, 6 runs (119 atoms): 233 to 469 s each on 16 vCPUs (AMD EPYC, Intel Xeon).", "melt and quench of the insulator on the channel with PET-MAD, 10 runs (298 atoms): 1,016 to 2,719 s each on 16 vCPUs (AMD EPYC, Intel Xeon).", "r²SCAN relaxation of the stack in the DFT code, 10 runs (388 atoms): 263 to 767 s each on 16 vCPUs (AMD EPYC, Intel Xeon)."]}